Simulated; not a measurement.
{"formula": "CsRuOsO6", "space_group": "Imma", "property": "Mössbauer parameters", "of": {"nucleus": "189Os"}, "method": {"name": "r²SCAN", "program": "dft", "known_error": "These runs use the DFT code's usual PAW data, as the ground state did."}, "notes": ["The parameters are for atoms at rest. Velocities are for the γ ray of 36.2 keV. The coupling is eQVzz, for the ground level's tabulated quadrupole moment Q of +860 mb (Stone, IAEA, INDC(NDS)-0833, 2021).", "The hyperfine field rests on the calculated magnetic order, leaves out its orbital and dipolar parts, which can be as large, and isn't given as a value. It has hardly been tested at this nucleus, and may be several times off.", "The isomer shift is against a source of ¹⁸⁹Ir, from the density at the nucleus by a straight line that is fitted to the measured shifts of 5 sites. So few sites, none of them in an alloy, make the known error itself unsure, and three of them are complex ions, which we calculated in salts of our own choice. We haven't compared this nucleus's calculated couplings with measured ones.", "Spin–orbit coupling is left out, which can move the gradients at and beside Os. In our tests it moved some heavy elements' by next to nothing, and Bi's in Bi₂Se₃ by over half.", "The gradients are those of the magnetic state, whose order, uneven filling of the orbitals or slight distortion can give a site a gradient or an asymmetry that the structure's symmetry forbids.", "The gradient at Os depends on how its open d shell is filled, which spin–orbit coupling, left out here, can change. In our tests on four salts of Fe with nearly degenerate d orbitals, the splittings were mostly 1.6 to 3 times too large.", "Where the asymmetry is near 1, the signs and Vzz's axis say little.", "The remaining notes are on the crystal's structure and ground state.", "Without a U, r²SCAN can turn an insulating oxide or halide with moments into a metal.", "The magnetic orders were compared without spin–orbit coupling, which is strong on Ru and Os, and can change which is lowest.", "r²SCAN can give a metal moments that are too large, or that the real one lacks, and can choose the wrong order."], "caution": "The crystal's structure or ground state is in some doubt; see the notes after the results.", "structure": {"cell": {"a": 7.132, "b": 7.218, "c": 10.149}, "sites": [["Cs", "4e", 0, 0.25, 0.6246], ["Ru", "4c", 0.25, 0.25, 0.25], ["Os", "4a", 0, 0, 0], ["O", "4e", 0, 0.25, 0.3131], ["O", "4e", 0, 0.25, 0.937], ["O", "16j", 0.1871, 0.0561, 0.123]], "relaxed_in": "r²SCAN", "starting_structure": "a calculated one from the Alexandria database"}, "values": {"sites": {"Os": {"isomer_shift_mm_per_s": -1.04, "quadrupole_coupling_mm_per_s": -11.22, "Vzz_1e21_V_per_m2": -15.7, "asymmetry": 0.84, "Vzz_axis": "at 57° to its shortest bond (to O)", "contact_hyperfine_field_T": null}}}, "ground_state": {"method": "r²SCAN", "program": "dft", "energy_above_hull_meV_per_atom": 1, "magnetic_order": "antiferromagnetic"}, "notes_on_the_results": {"notes": ["At Os the calculation gives a contact hyperfine field of size 36.7 T.", "By Löwdin's projections in the DFT code, Os's d orbitals hold 5.58 electrons, and dxy + dx²−y² − (dxz + dyz)/2 − dz² is −0.14, with z along the axis of Vzz. These counts move charge from anions to cations, so they compare only between sites with like neighbours, and to about 0.03 electron. A positive imbalance makes Vzz more positive, but uneven p orbitals, which aren't counted, often outweigh it.", "The remaining notes are on the crystal's structure and ground state.", "In its magnetic order, a distortion shifts atoms by up to 0.07 Å, which is averaged out in the structure that is given."]}, "run_times": {"this_property": ["r²SCAN single point with electric field gradients (36 atoms, 200 k-points, spin-polarised): 73 s on 16 vCPUs (Intel Xeon).", "r²SCAN single point with electric field gradients on a coarser k-mesh as a check (36 atoms, 96 k-points, spin-polarised): 66 s on 16 vCPUs (Intel Xeon).", "r²SCAN single point (36 atoms, 192 k-points, spin-polarised): 10 min on 16 vCPUs (Intel Xeon).", "Together these used 3.4 vCPU-hours."]}}